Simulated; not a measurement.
{"formula": "La2CoO4", "space_group": "Cmce", "property": "electric field gradients and quadrupole couplings", "method": {"name": "r²SCAN+U (U = 2.3 eV on Co)", "program": "dft", "known_error": "In our tests on 74 crystals, none a known magnet or with a U, 83 quadrupole couplings lay typically 10% from the measured ones, but small ones can be far off, and in four salts with nearly degenerate d orbitals Fe's Mössbauer splittings were mostly 1.6 to 3 times too large."}, "notes": ["The gradients are for atoms at rest. Vzz is the tensor's principal value of largest size. A coupling is the size of eQVzz/h, for the isotope's tabulated quadrupole moment Q (Stone, IAEA, INDC(NDS)-0833, 2021). A site's number counts its element's sites in the structure's order.", "The gradients are those of the magnetic state, whose order, uneven filling of the orbitals or slight distortion can give a site a gradient or an asymmetry that the structure's symmetry forbids. Where it makes a site's atoms differ, the largest is given. An NQR line leaves out the hyperfine field of that order, which would split it.", "The remaining notes are on the crystal's structure and ground state.", "In our tests on oxides, the gap in r²SCAN with a U missed measured ones by 0.5 eV on average, and was about as often too wide as too narrow.", "r²SCAN+U can choose the wrong magnetic order, or give one to a crystal that really has none."], "caution": "The crystal's structure or ground state is in some doubt; see the notes after the results.", "values": {"sites": {"La": {"Vzz_1e21_V_per_m2": -15.1, "asymmetry": 0.29, "isotope": "139La", "quadrupole_coupling_size_MHz": 75.2, "highest_NQR_line_MHz": 16.0}, "Co": {"Vzz_1e21_V_per_m2": -10.5, "asymmetry": 0.21, "Vzz_axis": "at 72° to its shortest bond (to O)", "isotope": "59Co", "quadrupole_coupling_size_MHz": 107, "highest_NQR_line_MHz": 22.8}, "O1": {"Vzz_1e21_V_per_m2": 2.9, "asymmetry": 0.06, "isotope": "17O", "quadrupole_coupling_size_MHz": 1.79, "highest_NQR_line_MHz": 0.537}, "O2": {"Vzz_1e21_V_per_m2": 1.39, "asymmetry": 0.79, "isotope": "17O", "quadrupole_coupling_size_MHz": 0.86, "highest_NQR_line_MHz": 0.235}}}, "structure": {"cell": {"a": 5.465, "b": 12.581, "c": 5.672}, "sites": [["La", "8f", 0, 0.1379, 0.4839], ["Co", "4a", 0, 0, 0], ["O", "8e", 0.25, 0.484, 0.25], ["O", "8f", 0, 0.1814, 0.0653]], "relaxed_in": "r²SCAN+U (U = 2.3 eV on Co)", "starting_structure": "a calculated one from the Open Quantum Materials Database"}, "ground_state": {"method": "r²SCAN+U", "program": "dft", "energy_above_hull_meV_per_atom": 13, "magnetic_order": "antiferromagnetic"}, "notes_on_the_results": {"notes": ["By Löwdin's projections, Co's d orbitals hold 7.28 electrons, and dxy + dx²−y² − (dxz + dyz)/2 − dz² is −0.61, with z along the axis of Vzz. These counts move charge from anions to cations, so they compare only between sites with like neighbours, and to about 0.03 electron. A positive imbalance makes Vzz more positive, but uneven p orbitals, which aren't counted, often outweigh it.", "The remaining notes are on the crystal's structure and ground state.", "The electrons with a U may settle in several states, and this is the lowest that a search found in this cell."]}, "run_times": {"this_property": ["r²SCAN+U single point with electric field gradients (14 atoms, 200 k-points, spin-polarised): 22 s on 16 vCPUs (AMD EPYC).", "r²SCAN+U single point (14 atoms, 200 k-points, spin-polarised): 25 s on 16 vCPUs (AMD EPYC).", "Together these used 13 vCPU-minutes."]}}